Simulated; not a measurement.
{"formula": "Ca2YMg", "space_group": "P4mm", "property": "altermagnetism and spin splitting", "method": {"name": "r²SCAN", "program": "dft", "known_error": "Its classing of a given order agreed with a second analysis for all 137 antiferromagnets in our tests, so it is as sure as the calculated order and structure."}, "notes": ["The remaining notes are on the crystal's structure and ground state.", "r²SCAN can give a metal moments that are too large, or that the real one lacks, and can choose the wrong order."], "caution": "The crystal's structure or ground state is in some doubt; see the notes after the results.", "values": {"is_altermagnet": false, "largest_spin_moment_within_a_sphere_μB": 0.27}, "structure": {"cell": {"a": 3.837, "c": 9.491}, "sites": [["Ca", "1a", 0, 0, 0], ["Ca", "1b", 0.5, 0.5, 0.3095], ["Y", "1a", 0, 0, 0.5848], ["Mg", "1b", 0.5, 0.5, 0.7812]], "relaxed_in": "r²SCAN", "starting_structure": "a calculated one from the Alexandria database"}, "ground_state": {"method": "r²SCAN", "program": "dft", "energy_above_hull_meV_per_atom": 54, "magnetic_order": "antiferromagnetic"}, "notes_on_the_results": {"notes": ["In the calculated order, spins are opposed in 1/4 of the Y–Y pairs at 3.84 Å and in half at 5.43 Å. The real crystal's pattern can be another.", "It isn't an altermagnet, since a translation takes one spin's atoms to the other's, which makes the two spins' bands the same at every k-point. None of the orders that were searched is one.", "The remaining notes are on the crystal's structure and ground state.", "In its magnetic order, a distortion shifts atoms by up to 0.02 Å, which is averaged out in the structure that is given."]}}